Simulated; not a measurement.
{"formula": "Mg2Cr3O8", "space_group": "P6_3mc", "property": "spontaneous polarisation and its reversal", "method": {"name": "r²SCAN+U (U = 1 eV on Cr), with a search for a non-polar structure from which the Berry phase could be followed, at 0 K", "program": "The DFT code, with our own scripts for that search", "known_error": "The error of these figures isn't known, since our tests against measurement counted no such run."}, "notes": ["References were sought only in the crystal's primitive cell. An antipolar order that needs a larger cell wasn't tried, and could lie far lower, even below the crystal.", "The remaining notes are on the crystal's structure and ground state.", "r²SCAN+U can choose the wrong magnetic order, or give one to a crystal that really has none."], "caution": "Some of these results are doubtful; see the notes after them.", "values": {"spontaneous_polarisation_μC_per_cm2": null, "switching_barrier_upper_bound_meV_per_atom": null, "polar_well_depth_upper_bound_meV_per_atom": null, "ideal_switching_field_upper_bound_MV_per_cm": null}, "structure": {"cell": {"a": 5.783, "c": 9.323}, "sites": [["Mg", "2b", "1/3", "2/3", 0], ["Mg", "2b", "1/3", "2/3", 0.402], ["Cr", "6c", 0.163, 0.837, 0.6787], ["O", "2a", 0, 0, 0.069], ["O", "2b", "1/3", "2/3", 0.7903], ["O", "6c", 0.1631, 0.8369, 0.273], ["O", "6c", 0.4805, 0.5195, 0.5595]], "relaxed_in": "r²SCAN+U (U = 1 eV on Cr)", "starting_structure": "a calculated one from the Materials Project"}, "ground_state": {"method": "r²SCAN+U", "program": "dft", "energy_above_hull_meV_per_atom": 72, "magnetic_order": "ferromagnetic"}, "notes_on_the_results": {"notes": ["No polarisation or barrier is given. The reference is a non-polar structure halfway to the reversed crystal, but a point on the way to it came out with no gap, or one under 0.15 eV, which in a magnet may be a failing of the calculation. Each atom is taken straight to a nearby place of its kind in the reversed copy, so routes on which a group turns far, and most on which layers slide, aren't tried.", "Relaxed with its symmetry held, the reference has space group C2/c, and came out 234 meV per atom above the crystal.", "With its own axes and origin, it has a = 7.466 Å, b = 9.353 Å, c = 9.74 Å and beta = 98.65°, with Mg at 8f (0.1023, 0.1429, 0.0264), Cr at 4e (0, 0.6348, 0.25), Cr at 8f (0.1814, 0.0791, 0.7574), O at 8f (0.05, 0.0106, 0.3741), O at 8f (0.0883, 0.235, 0.6427), O at 8f (0.1826, 0.4658, 0.8391) and O at 8f (0.1892, 0.3264, 0.1114).", "Another reference, in space group P6_3/mmc, lies 872 meV per atom above the crystal. It gives no polarisation, since it came out with no gap, or one under 0.15 eV, which in a magnet may be a failing of the calculation.", "The lowest reference did relax, but we give no depth for the polar well where a calculation on its route failed or is in doubt.", "With a U this crystal's electrons have several states, which weren't searched again in the reference. That could therefore lie lower, so its energy, the well's depth and the field aren't given as values. Where a reference slides back into the crystal, it is relaxed again from a symmetric filling of the orbitals, which can leave it tens of meV per atom too high.", "The remaining notes are on the crystal's structure and ground state.", "In our tests on oxides of tetravalent or pentavalent Cr, so narrow a gap in r²SCAN with a U was typically a quarter of HSE06's. So it may be several times too narrow, though the only one that we could set against measurement was too wide."]}, "run_times": {"this_property": ["r²SCAN+U relaxation, 5 runs (26 atoms, spin-polarised): from 30 s (448 k-points, 2 steps) to 1.9 min (100 k-points, 11 steps) on 16 vCPUs, summing to 4.7 min.", "r²SCAN+U single point (26 atoms, 120 k-points, spin-polarised): 57 s on 16 vCPUs (Intel Xeon).", "r²SCAN+U single point with band energies, 3 runs (26 atoms, 120 k-points, spin-polarised): from 39 s (bands at 15 k-points) to 2.5 min (bands at 119 k-points) on 16 vCPUs, summing to 5.1 min.", "r²SCAN+U single point with Berry-phase polarisation, 6 runs (26 atoms, 75 k-points, spin-polarised): 2.5 to 5.4 min each on 16 vCPUs, summing to 21 min.", "r²SCAN+U single point with Berry-phase polarisation, stopped by an error, 2 runs (26 atoms, 75 k-points, spin-polarised): 4.2 to 6.7 min each on 16 vCPUs (AMD EPYC).", "Together these used 11 vCPU-hours."]}}